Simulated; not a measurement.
{"formula": "YRuGa5", "space_group": "P4/mmm", "property": "electric field gradients and quadrupole couplings", "method": {"name": "r²SCAN", "program": "dft", "known_error": "In our tests on 74 crystals, 83 quadrupole couplings of various elements lay typically 10% from the measured ones, and within 25% four times in five, though small ones can be far off."}, "notes": ["The gradients are for atoms at rest. Vzz is the tensor's principal value of largest size. A coupling is the size of eQVzz/h, for the isotope's tabulated quadrupole moment Q (Stone, IAEA, INDC(NDS)-0833, 2021). A site's number counts its element's sites in the structure's order."], "caution": "Some of these results are doubtful; see the notes after them.", "structure": {"cell": {"a": 4.287, "c": 6.862}, "sites": [["Y", "1a", 0, 0, 0], ["Ru", "1b", 0, 0, 0.5], ["Ga", "1c", 0.5, 0.5, 0], ["Ga", "4i", 0, 0.5, 0.3067]], "relaxed_in": "r²SCAN", "starting_structure": "a calculated one from the Alexandria database"}, "values": {"sites": {"Y": {"Vzz_1e21_V_per_m2": -2.27, "asymmetry": 0.0}, "Ru": {"Vzz_1e21_V_per_m2": null}, "Ga1": {"Vzz_1e21_V_per_m2": 5.06, "asymmetry": 0.0, "Vzz_axis": "along c", "isotope": "69Ga", "quadrupole_coupling_size_MHz": 20.9, "highest_NQR_line_MHz": 10.5}, "Ga2": {"Vzz_1e21_V_per_m2": 13.4, "asymmetry": 0.64, "Vzz_axis": "at right angles to c", "isotope": "69Ga", "quadrupole_coupling_size_MHz": 55.3, "highest_NQR_line_MHz": 29.5}}}, "ground_state": {"method": "r²SCAN", "program": "dft", "energy_above_hull_meV_per_atom": 41, "magnetic_order": "none"}, "notes_on_the_results": {"notes": ["In 10²¹ V/m², Vzz comes out as +0.31 (asymmetry 0.00) at Ru. That isn't given as a value, since it changes much with the k-points.", "By Löwdin's projections, Ga1's p orbital along the axis of Vzz holds 0.63 electrons, and the two across it 0.72 each on average; Ga2's p orbital along the axis of Vzz holds 0.50 electrons, and the two across it 0.74 each on average. These counts move charge from anions to cations, so they compare only between sites with like neighbours, and to about 0.03 electron. In our tests such counts followed large changes of a gradient, but not always those of about 10%.", "At Y, a coarser mesh of k-points may change the gradient by up to a quarter, or by 0.04 × 10²¹ V/m² where it is small."]}, "run_times": {"this_property": ["r²SCAN single point with electric field gradients (7 atoms, 3,072 k-points): 11 s on 16 vCPUs (AMD EPYC).", "r²SCAN single point with electric field gradients (7 atoms, 1,452 k-points): 22 s on 4 vCPUs (AMD EPYC).", "r²SCAN single point (7 atoms, 640 k-points): 19 s on 4 vCPUs (AMD EPYC).", "Together these used 5.7 vCPU-minutes."]}}